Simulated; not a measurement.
{"property": "core-level binding energies and their shifts (XPS)", "surface": "Si(100)-(2×1), with one Cl on each dimer atom", "species": "hexyne (3-hexyne), after a reaction on the surface. It has become C6H10Cl (with Cl from the slab, bonded to the surface's Si). Within the slab 1 Si–Cl bond opened.", "structure_from": "r²SCAN+rVV10 in our DFT code relaxed it, after a search with a learned potential. That search was for the whole adsorbate and met this product on the way, so other products may lie lower, and the barrier to it wasn't calculated. In that functional it lies at -0.51 eV from the clean slab and the free adsorbate.", "series": ["Core levels of the products of the adsorption of hexyne on Si(100), changing how the surface is ended"], "slab": "The slab was cut from the bulk crystal, with 7 atomic layers and an H-capped back. The lowest 2 layers and their H are held. Here its cell has 56 Si, 26 H, 8 Cl and 6 C in all, on 1.18 nm², which makes 0.85 of the added species per nm².", "definition": "A binding energy is the energy that takes one electron out of that atom's core shell, with the other electrons relaxed and the nuclei held, as in the main line of an X-ray photoelectron spectrum (XPS). It counts from the clean face's vacuum level, with the substrate's own lines held where they are on the clean face, as spectra are aligned in practice. A measured spectrum counts from the sample's Fermi level, and so lies several eV lower, so it's the distances between the lines here, the substrate's included, that compare with one. A shift is this line less the other, so that a positive one is a higher binding energy. Its initial-state part is the change in the depth of the shell's Kohn–Sham level without a hole, and its final-state part is the rest, which is negative where the hole is better screened. Satellites, multiplets and vibrations are left out.", "method": "Plane-wave PAW DFT in VASP 6.6.1, in r²SCAN, HSE06 and PBEsol, all on that one structure, with a cutoff of 450 eV, real-space projectors, Gaussian smearing of 0.05 eV, a shifted 2×2 mesh, and the Coulomb kernel cut off across the vacuum. The PAW files are Si_GW, H, Cl_GW and C. Each energy is the difference of two self-consistent total energies, with and without the hole (ΔSCF). The hole is spherical and has no spin, and the rest of the core is frozen. The runs have no spin. The electron leaves the slab. Our own classical correction turns the thin slab, with a hole in every cell, into a thick solid with one hole. It treats the hole as a charge in a layered dielectric (after Komsa and Pasquarello, Phys. Rev. Lett. 110, 095505, 2013), whose permittivity is the slab's own answer to a field in r²SCAN. With a hole the bands' fillings are held, with few or no empty bands, so VASP's warnings of too few bands and of their order are expected. The energy is minimised until a step gains under 3 meV, or for at most 16 steps (twice, if those still gain over 30), in PBEsol from the ground state's orbitals, and then in each other functional from the last one's. That aims at the state which grows out of the ground state, though where the hole pulls an empty level down, electrons can drift into it. HSE06 took one point of that mesh, plus r²SCAN's change from there to the whole mesh. Charges are Bader's, from critic2, and count the hole's own. They're only a rough guide to a shift, since a hole makes its atom's basin swell, and the border between two atoms of one element moves easily. So a species' gain of Bader electrons overstates what the hole draws from the slab, most of all where its atom is bonded to the surface. A bond here is a distance within about 0.4 Å of the sum of two covalent radii.", "scale": "The calculation gives only differences, so each functional is made to match one measured line of each element, which no shift depends on: C 1s at 290.84 eV in CH4 gas (as given by Wang and Chong, 2025); Si 2p3/2 at 107.1 eV in SiH4 gas (our estimate from the 107.3 eV that Ozaki et al., 2016 give for Si 2p, which we take for the doublet's centre); Cl 2p3/2 at 207.39 eV in HCl gas (as given by Beach, 1985).", "known_errors": "Our lab check was on bare and ended faces of Si, Ge, diamond and SiC, small organic molecules on Si and Ge, and bare III–V faces. r²SCAN missed 31 measured shifts between two lines of one element in one sample by 0.12 eV on average, or 25% of their mean size (HSE06 by 0.12 eV and PBEsol by 0.14 eV), and by 0.6 at most, and had the right sign in 24 of the 25 of 0.2 eV or more. It missed 6 distances between lines of unlike elements by 0.17 eV on average, or 0.06% (HSE06 by 0.16 eV and PBEsol by 0.24 eV), and by 0.3 at most. In a change of those from one species or surface to another it missed by 0.23 eV, or 25% of the changes' mean size. That met our own marks. On the molecules by which we chose the PAW files, r²SCAN's shifts differed on average from those of all-electron PySCF, whose whole core relaxes, by 0.05 eV for C (1%; 10 molecules; 0.03 eV in the final-state part alone), 0.18 eV for Si (7%; 6 molecules; 0.11 eV in the final-state part alone) and 0.09 eV for Cl (3%; 7 molecules; 0.03 eV in the final-state part alone). In tests on a few insulators and semiconductors, a line moved by 0.03 eV on average and 0.16 at most with the holes twice as far apart, at the same coverage (21 holes, in PBEsol); by 0.03 eV on average and 0.10 at most with a thicker slab (9 holes, in PBEsol); by 0.01 eV on average and 0.08 at most with a finer k-mesh (15 holes, in PBEsol); by 0.03 eV on average and 0.13 at most with a cutoff of 600 eV and exact projectors (9 holes, in r²SCAN). No shift of a surface species from a free molecule was checked against measurements, and such a one also has the error of the face's vacuum level. The lines are for this coverage, and include the field of the species in the other cells. In three PBEsol tests outside metals, a quarter of the coverage moved a line by 0.14 to 0.37 eV, or 14 to 27% of the species' change to the vacuum level. A line also depends on its structure: bonds 0.02 Å shorter moved one molecule's Hf 4f by 0.22 eV.", "substrate": {"about": "Its own lines are of a hole on one atom near the clean slab's middle, which is only 6 Å under its outermost atoms, moved by their initial-state shifts to the mean of that element's atoms there.", "binding_energy_eV": {"Si 2p3/2": {"r²SCAN": 104.93, "HSE06": 105.07, "PBEsol": 105.01}}, "standard_deviation_of_those_atoms'_levels_in_r²SCAN_eV": {"Si": 0.14}, "electronic_permittivity_in_the_slab's_middle_in_r²SCAN": 11.5, "change_of_the_vacuum_level_from_the_clean_face's_in_r²SCAN_eV": -0.75}, "lines": [{"line": "C 1s", "atom": "C1", "which_is": "C in C6H10, bonded to 2 C, and to Si of the surface", "atoms_like_it_with_itself": 1, "bond_lengths_ang": {"C": [1.34, 1.52], "surface Si": [1.88]}, "height_over_the_clean_face's_outermost_heavy_atom_ang": 0.0, "binding_energy_eV": {"r²SCAN": 289.27, "HSE06": 289.39, "PBEsol": 289.35}, "shifts": [{"from": "free hexyne's C bonded to 2 C", "eV": {"r²SCAN": -0.53, "HSE06": -0.51, "PBEsol": -0.58}, "initial-state_part_in_r²SCAN_eV": 1.9, "final-state_part_in_r²SCAN_eV": -2.43}], "in_r²SCAN": {"bader_charge_without_and_with_the_hole_e": [-0.49, -1.46], "species'_gain_of_bader_electrons_with_the_hole": 0.46, "correction_for_the_hole's_images_already_included_eV": 2.83}}, {"line": "C 1s", "atom": "C2", "which_is": "C in C6H10, bonded to 2 C, and to Cl of the surface", "atoms_like_it_with_itself": 1, "bond_lengths_ang": {"C": [1.34, 1.49], "surface Cl": [1.76]}, "height_over_the_clean_face's_outermost_heavy_atom_ang": 0.5, "binding_energy_eV": {"r²SCAN": 290.77, "HSE06": 290.91, "PBEsol": 290.74}, "shifts": [{"from": "free hexyne's C bonded to 2 C", "eV": {"r²SCAN": 0.97, "HSE06": 1.01, "PBEsol": 0.81}, "initial-state_part_in_r²SCAN_eV": 3.4, "final-state_part_in_r²SCAN_eV": -2.43}], "in_r²SCAN": {"bader_charge_without_and_with_the_hole_e": [-0.17, -0.96], "species'_gain_of_bader_electrons_with_the_hole": 0.73, "correction_for_the_hole's_images_already_included_eV": 2.83}}, {"line": "C 1s", "atom": "C3", "which_is": "C in C6H10, bonded to 2 H and 2 C", "atoms_like_it_with_itself": 2, "bond_lengths_ang": {"H": [1.09, 1.09], "C": [1.52, 1.53]}, "height_over_the_clean_face's_outermost_heavy_atom_ang": 1.0, "binding_energy_eV": {"r²SCAN": 290.06, "HSE06": 290.1, "PBEsol": 290.02}, "shifts": [{"from": "free hexyne's C bonded to 2 H and 2 C", "eV": {"r²SCAN": -1.23, "HSE06": -1.2, "PBEsol": -1.26}, "initial-state_part_in_r²SCAN_eV": 0.63, "final-state_part_in_r²SCAN_eV": -1.86}], "in_r²SCAN": {"bader_charge_without_and_with_the_hole_e": [0.04, -1.07], "species'_gain_of_bader_electrons_with_the_hole": 0.28, "range_of_the_like_atoms'_initial-state_shifts_from_this_one_eV": [0.0, 0.16], "correction_for_the_hole's_images_already_included_eV": 3.0}}, {"line": "C 1s", "atom": "C4", "which_is": "C in C6H10, bonded to 3 H and C", "atoms_like_it_with_itself": 2, "bond_lengths_ang": {"H": [1.09, 1.09, 1.09], "C": [1.53]}, "height_over_the_clean_face's_outermost_heavy_atom_ang": 2.0, "binding_energy_eV": {"r²SCAN": 289.88, "HSE06": 289.9, "PBEsol": 289.83}, "shifts": [{"from": "free hexyne's C bonded to 3 H and C", "eV": {"r²SCAN": -0.71, "HSE06": -0.71, "PBEsol": -0.78}, "initial-state_part_in_r²SCAN_eV": 0.73, "final-state_part_in_r²SCAN_eV": -1.44}], "in_r²SCAN": {"bader_charge_without_and_with_the_hole_e": [0.04, -1.1], "species'_gain_of_bader_electrons_with_the_hole": 0.2, "range_of_the_like_atoms'_initial-state_shifts_from_this_one_eV": [0.0, 0.16], "correction_for_the_hole's_images_already_included_eV": 3.19}}, {"line": "Si 2p3/2", "atom": "Si5", "which_is": "surface Si bonded to 3 Si, and to C of the species", "atoms_like_it_with_itself": 1, "bond_lengths_ang": {"Si": [2.37, 2.39, 2.43], "species C": [1.88]}, "height_over_the_clean_face's_outermost_heavy_atom_ang": -1.8, "binding_energy_eV": {"r²SCAN": 105.21, "HSE06": 105.37, "PBEsol": 105.25}, "shifts": [{"from": "the substrate's own line", "eV": {"r²SCAN": 0.29, "HSE06": 0.3, "PBEsol": 0.25}, "initial-state_part_in_r²SCAN_eV": 0.11, "final-state_part_in_r²SCAN_eV": 0.18}], "in_r²SCAN": {"bader_charge_without_and_with_the_hole_e": [0.87, -0.55], "correction_for_the_hole's_images_already_included_eV": 2.58}}, {"line": "Cl 2p3/2", "atom": "Cl6", "which_is": "surface Cl bonded to C of the species", "atoms_like_it_with_itself": 1, "bond_lengths_ang": {"species C": [1.76]}, "height_over_the_clean_face's_outermost_heavy_atom_ang": -0.7, "binding_energy_eV": {"r²SCAN": 205.03, "HSE06": 205.1, "PBEsol": 205.01}, "in_r²SCAN": {"bader_charge_without_and_with_the_hole_e": [-0.31, 0.15], "correction_for_the_hole's_images_already_included_eV": 2.77}}], "agreement_of_the_functionals": {"shifts_whose_sign_they_agree_on": 5, "shifts_whose_sign_they_disagree_on": 0, "their_mean_span": "0.09 eV, or 12% of the shifts' mean size"}, "clean_face's_top_atoms'_binding_energies_in_r²SCAN_eV": ["Cl bonded to Si, 0.0 Å deep: 204.56", "Si bonded to Cl and 3 Si, 1.9 Å deep: 105.80", "Si bonded to 4 Si, 3.2 Å deep: 104.85"], "structure": {"about": "In Å, with z along the outward normal. The atoms with lines are numbered, and the rest of the species and the slab's nearest atoms follow.", "cell_ang": [[10.872, 0.0, 0.0], [0.0, 10.872, 0.0], [0.0, 0.0, 25.0]], "atoms": ["C1 0.00 0.00 0.00", "C2 -1.22 0.34 0.44", "C3 1.15 -0.11 0.99", "C4 0.99 -1.28 1.97", "Si5 0.34 -0.38 -1.81", "Cl6 -2.56 0.39 -0.69", "C -1.65 0.70 1.83", "C -2.60 -0.31 2.47", "H 1.92 -1.44 2.52", "H 0.74 -2.20 1.44", "H 0.20 -1.09 2.69", "H 1.24 0.83 1.55", "H 2.09 -0.21 0.45", "H -0.75 0.82 2.44", "H -2.14 1.67 1.78", "H -3.51 -0.41 1.87", "H -2.88 0.03 3.46", "H -2.14 -1.29 2.55", "Si -1.45 -1.24 -3.10", "Si 1.20 1.43 -3.12", "Si 2.07 -2.07 -2.01", "Cl -2.97 3.49 0.06", "Cl 2.84 -2.84 -0.25", "Cl 2.51 2.98 -0.05", "Cl -5.87 0.21 0.03", "Cl -2.89 -2.86 0.03", "Si -4.32 1.64 -3.10", "Cl -0.07 5.66 -0.07", "Si -3.44 3.52 -1.96"]}, "run_times": ["the ground state of a slab in VASP, in PBEsol and then r²SCAN, with its answer to a field (96 atoms): 544 s on 16 vCPUs (AMD EPYC).", "the ground state of a slab in VASP, in PBEsol and then r²SCAN and then HSE06 (96 atoms): 720 s on 16 vCPUs (AMD EPYC).", "a core hole of a slab in VASP, in PBEsol and then r²SCAN, 6 runs (96 atoms): 212 to 360 s each on 16 vCPUs (AMD EPYC, Intel Xeon).", "a core hole of a slab in VASP, in PBEsol and then r²SCAN and then HSE06, 6 runs (96 atoms): 423 to 913 s each on 16 vCPUs (AMD EPYC, Intel Xeon)."]}